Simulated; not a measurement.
{"formula": "InAl3Sb4", "space_group": "P-43m", "property": "Seebeck coefficient against doping and temperature", "of": {"carriers": "electrons"}, "method": {"name": "Boltzmann equation at a constant relaxation time, on HSE06's bands with spin–orbit coupling, as our own script fitted them to its levels and r²SCAN's", "program": "The DFT code and BoltzTraP2 26.3.1"}, "notes": ["BoltzTraP2 interpolated the bands from 105 k-points that symmetry leaves distinct, and misses further points near the edges by about 1 meV.", "Each mass is that of one parabolic band with as many electrons and the same conductivity or Seebeck coefficient.", "While one sign of carrier conducts, the coefficient depends on how the relaxation time changes with energy, and not on its length. The second set of values has scattering in proportion to the density of states, which in doped crystals missed measurements by more, nearly always falling short, and sometimes had the wrong sign.", "Doping only moves the Fermi level in the static crystal's bands, which is crude at 10²¹ per cm³. Phonon drag and polarons are left out, and whether the crystal can be so doped or so heated isn't calculated.", "The remaining notes are on the crystal's structure and ground state.", "Without spin–orbit coupling, a narrow gap in r²SCAN+rVV10 of a compound of Sb, Te, Hg or Tl can be too wide as well as too narrow.", "With spin–orbit coupling a gap in r²SCAN+rVV10 is usually too narrow, so it needn't be nearer the real one than the gap without."], "caution": "Some of these results are doubtful; see the notes after them.", "structure": {"cell": {"a": 6.245}, "sites": [["In", "1a", 0, 0, 0], ["Al", "3c", 0, 0.5, 0.5], ["Sb", "4e", 0.2582, 0.2582, 0.2582]], "relaxed_in": "r²SCAN+rVV10", "starting_structure": "an ordered model of a disordered alloy, made by putting other elements into a structure from the Materials Project or the Crystallography Open Database and relaxing it with the learned potential PET-OMat"}, "values": {"net_doping_per_cm3": [1e+18, 1e+19, 1e+20, 1e+21], "seebeck_coefficient_microvolt_per_K": {"300 K": [-364, -182, -73, -54], "600 K": [-494, -304, -168, -99], "900 K": [-608, -415, -252, -135]}, "seebeck_coefficient_with_scattering_by_density_of_states_microvolt_per_K": {"300 K": [-288, -116, -11, -27], "600 K": [-390, -200, -53, -44], "900 K": [-464, -270, -106, -60]}, "conductivity_over_relaxation_time_1e18_per_ohm_m_s": {"300 K": [0.093, 0.91, 6.8, 66], "600 K": [0.079, 0.77, 6.6, 66], "900 K": [0.071, 0.7, 6.6, 66]}, "undoped_seebeck_coefficient_microvolt_per_K": {"600 K": -79, "900 K": -61}, "undoped_seebeck_coefficient_with_scattering_by_density_of_states_microvolt_per_K": {"600 K": -454, "900 K": -188}, "undoped_conductivity_over_relaxation_time_1e18_per_ohm_m_s": {"600 K": 1.6e-05, "900 K": 0.0021}, "undoped_carriers_of_each_sign_per_cm3": {"600 K": 110000000000000.0, "900 K": 1.6e+16}, "fermi_level_above_the_conduction_band_bottom_eV": {"300 K": [-0.04, 0.03, 0.17, 0.42], "600 K": [-0.15, -0.02, 0.14, 0.41], "900 K": [-0.3, -0.11, 0.09, 0.38]}, "conductivity_mass_in_electron_masses": {"300 K": [0.3, 0.31, 0.42, 0.42], "600 K": [0.36, 0.37, 0.42, 0.43], "900 K": [0.4, 0.4, 0.43, 0.43]}, "seebeck_mass_in_electron_masses": {"300 K": [0.36, 0.38, 0.54, 1.8], "600 K": [0.5, 0.53, 0.78, 1.8], "900 K": [0.81, 0.84, 1.1, 1.8]}, "highest_power_factor_over_relaxation_time_1e10_W_per_m_K2_s": {"300 K": 19, "600 K": 65, "900 K": 120}, "doping_at_that_power_factor_per_cm3": {"300 K": 1e+21, "600 K": 1e+21, "900 K": 1e+21}, "seebeck_coefficient_at_that_power_factor_microvolt_per_K": {"300 K": -55, "600 K": -99, "900 K": -135}, "with_a_coefficient_of_at_least_100_microvolt_per_K": {"highest_power_factor_over_relaxation_time_1e10_W_per_m_K2_s": {"300 K": 3.3, "600 K": 65}, "doping_at_that_power_factor_per_cm3": {"300 K": 3e+19, "600 K": 1e+21}, "seebeck_coefficient_at_that_power_factor_microvolt_per_K": {"300 K": -121, "600 K": -101}}, "gap_of_these_bands_eV": 1.27}, "ground_state": {"method": "r²SCAN+rVV10", "program": "dft", "energy_above_hull_meV_per_atom": 6, "magnetic_order": "none"}, "notes_on_the_results": {"notes": ["The bands are r²SCAN's, corrected by a fit to HSE06's own levels at 35 k-points. Near the edges the fit misses a point that is left out of it by about 4 meV, on average.", "The bands have a gap of 1.27 eV, against a gap of 1.00 eV in r²SCAN with spin–orbit coupling.", "Within 0.3 eV of their bottom, the conduction bands have minima at Γ (one valley), at R (one valley, 0.03 eV higher) and at R (one valley, shared by 3 bands, 0.28 eV higher). Valleys with a barrier of under 15 meV between them count as one.", "The undoped values hang on the gap, and the coefficient above all on the assumption that electrons and holes have the same relaxation time. At 600 and 900 K they hold only for a perfect crystal, since a real one's defects can outnumber so few carriers. At 600 K the coefficient can be tens of μV/K off, since the sums count no state over 18 kT from the Fermi level. At 300 K the gap is too wide for the sums to give them.", "The highest power factor is sought among the dopings of 10¹⁷ to 10²¹ per cm³ that give the coefficient the carriers' own sign, and leave the Fermi level within 0.5 eV of the gap. At 600 and 900 K it is still rising at one of those limits. At 300 and 600 K its coefficient is under 100 μV/K in size, so the carriers' own conduction of heat would leave a poor thermoelectric."], "on_the_method": {"known_error": "In our only tests with gaps over 1 eV in r²SCAN, on three oxides and TiCoSb, whose gaps reach 2.2 eV, it fell short of all 14 measured coefficients, typically by a third."}}, "run_times": {"this_property": ["r²SCAN single point, 2 runs (8 atoms): 6 s (54 k-points) and 9 s (256 k-points) on 4 vCPUs (AMD EPYC).", "r²SCAN single point with band energies, 2 runs (8 atoms, 54 k-points): 7 s (bands at 19 k-points) and 7 s (bands at 2 k-points) on 4 vCPUs (AMD EPYC).", "r²SCAN+SOC single point with band energies, 3 runs (8 atoms, 54 k-points): from 14 s (bands at 19 k-points) to 22 s (bands at 64 k-points) on 16 vCPUs (AMD EPYC), summing to 53 s.", "r²SCAN+SOC single point with band energies, 2 runs (8 atoms, 54 k-points, bands at 4 k-points): 12 s each on 4 vCPUs (AMD EPYC).", "Gaussian-process model of a hybrid's correction to the bands, 3 runs: 2 s each on 4 vCPUs (AMD EPYC), summing to 6 s.", "HSE06+SOC single point with band energies, 2 runs (8 atoms, 3×3×3 k-mesh, light settings): 2.4 min (bands at 13 k-points) and 3.6 min (bands at 18 k-points) on 16 vCPUs (AMD EPYC).", "BoltzTraP2, band interpolation and Boltzmann transport (8 atoms, 22 bands, 105 irreducible k-points): 14 s on 4 vCPUs (AMD EPYC).", "BoltzTraP2, band interpolation and search for valleys (8 atoms, 22 bands, 105 irreducible k-points): 10 s on 4 vCPUs (AMD EPYC).", "Together these used 1.9 vCPU-hours."]}}